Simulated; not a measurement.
{"formula": "GdPtSb", "space_group": "F-43m", "property": "lattice thermal conductivity", "of": {"temperature_K": 600}, "method": {"name": "the phonons' Boltzmann equation with three-phonon, four-phonon and isotope scattering but none by spins, and wave-like tunnelling between branches, on forces from r²SCAN", "program": "The DFT code, phono3py 4.13 and FourPhonon 1.3, with our own scripts for the force constants", "known_error": "In our test of r²SCAN near 300 K on 44 crystals that are bonded in three dimensions, it lay typically 13% above single crystals' measured values and 50% above polycrystals', and one in ten was off by a factor of 2. None of those was a metal or a magnet, or held hydrogen."}, "notes": ["The crystal is taken as perfectly ordered, and any mixing of its elements on one kind of site, as in a solid solution, would usually lower the conductivity, and greatly if their masses differ widely.", "The conductivity is a mean over directions, for the perfect lattice as it is at 0 K, whether or not that survives to this temperature.", "The strongest bonds set the cubic forces' share, which says little of a loosely held atom.", "The carriers' medians are weighted by the heat that each mode carries, and that of the free path needn't be the product of the other two. These medians follow whichever modes still carry the heat, so more scattering can raise them.", "Branches are counted from the lowest at each wavevector.", "The phonons' mesh has 4,913 wavevectors, and a listed mode's share of the heat is that of all its equivalent wavevectors together. The modes nearest Γ also stand for the longer waves that the mesh misses, so their shares, and those of the lowest frequencies, depend on the mesh. The four-phonon rates are sampled at random, so the lifetime and share of a mode that is scattered mostly that way can be far off.", "Tunnelling between branches is in the conductivity, and is left out of the shares of the heat and of the medians.", "The heat capacity and the diffusivity too are the vibrations' alone.", "Wavevectors q are in the reciprocal axes of the conventional cell.", "The values leave out spin–orbit coupling.", "The remaining notes are on the crystal's structure and ground state.", "The ground state's two gaps alone don't show whether spin–orbit coupling has inverted the bands.", "With spin–orbit coupling a gap in r²SCAN is usually too narrow, unless the bands are inverted, so it needn't be nearer the real one than the gap without.", "r²SCAN can choose the wrong magnetic order, or give one to a crystal that really has none."], "caution": "Some of these results are doubtful; see the notes after them.", "values": {"conductivity_W_per_m_K": 1.9, "isotopically_pure_conductivity_W_per_m_K": 1.9, "conductivity_in_100_nm_grains_W_per_m_K": 1.4, "frequency_below_which_heat_is_carried_in_100_nm_grains_cm-1": {"50%": 58, "90%": 143}, "percent_of_heat_by_the_lowest_three_branches_in_100_nm_grains": 63, "lattice_thermal_diffusivity_mm2_per_s": 1.1, "isochoric_heat_capacity_MJ_per_m3_K": 1.69, "heat_carriers": {"median_free_path_nm": 10, "median_speed_km_per_s": 1.9, "median_lifetime_ps": 5.6, "percent_of_heat_capacity_that_carries_half_the_heat": 1.5}, "frequency_below_which_heat_is_carried_cm-1": {"50%": 45, "90%": 141}, "percent_of_heat_by_frequency_cm-1": {"0 to 20": 15, "20 to 40": 30, "40 to 60": 17, "60 to 80": 7, "80 to 100": 3, "100 to 120": 9, "120 to 140": 8, "140 to 160": 9, "over 160": 1}, "percent_of_heat_by_branch": {"1": 17, "2": 23, "3": 32, "4": 5, "5": 4, "6": 5, "7 to 9": 14}, "modes_that_carry_the_most_heat": [{"branch": 3, "at": "q = (1/17, 1/17, 1/17)", "equivalent_wavevectors": 8, "frequency_cm-1": 20, "speed_km_per_s": 3.8, "lifetime_ps": 50, "percent_of_heat": 6.8}, {"branch": 3, "at": "q = (2/17, 0, 0)", "equivalent_wavevectors": 6, "frequency_cm-1": 23, "speed_km_per_s": 3.9, "lifetime_ps": 58, "percent_of_heat": 5.6}, {"branch": 3, "at": "q = (3/17, 1/17, 1/17)", "equivalent_wavevectors": 24, "frequency_cm-1": 38, "speed_km_per_s": 3.6, "lifetime_ps": 13, "percent_of_heat": 3.2}, {"branch": 1, "at": "q = (1/17, 1/17, 1/17)", "equivalent_wavevectors": 8, "frequency_cm-1": 11, "speed_km_per_s": 2.1, "lifetime_ps": 65, "percent_of_heat": 2.7}, {"branch": 2, "at": "q = (1/17, 1/17, 1/17)", "equivalent_wavevectors": 8, "frequency_cm-1": 11, "speed_km_per_s": 2.1, "lifetime_ps": 65, "percent_of_heat": 2.7}, {"branch": 2, "at": "q = (2/17, 2/17, 0)", "equivalent_wavevectors": 12, "frequency_cm-1": 18, "speed_km_per_s": 2.1, "lifetime_ps": 54, "percent_of_heat": 2.5}, {"branch": 2, "at": "q = (3/17, 1/17, 1/17)", "equivalent_wavevectors": 24, "frequency_cm-1": 20, "speed_km_per_s": 2.0, "lifetime_ps": 28, "percent_of_heat": 2.1}, {"branch": 1, "at": "q = (3/17, 1/17, 1/17)", "equivalent_wavevectors": 24, "frequency_cm-1": 20, "speed_km_per_s": 1.9, "lifetime_ps": 28, "percent_of_heat": 2.0}], "heat_capacity_weighted_anharmonic_linewidth_percent_of_frequency": 3.3, "cubic_forces_at_classical_thermal_displacements_percent_of_harmonic": 23, "four_phonon_percent_of_heat_carrying_phonons_scattering": 16, "tunnelling_percent_of_conductivity": 5}, "structure": {"cell": {"a": 6.629}, "sites": [["Gd", "4a", 0, 0, 0], ["Pt", "4c", 0.25, 0.25, 0.25], ["Sb", "4b", 0.5, 0.5, 0.5]], "relaxed_in": "r²SCAN", "starting_structure": "a calculated one from the Materials Project"}, "ground_state": {"method": "r²SCAN", "program": "dft", "energy_above_hull_meV_per_atom": 0, "magnetic_order": "antiferromagnetic"}, "notes_on_the_results": {"notes": ["The force constants were fitted to the forces in 78 randomly displaced supercells, without the long-range forces of Born charges, which couldn't be calculated.", "The forces are those of the antiferromagnetic state that was calculated, at 0 K. Its spins then have less symmetry than the crystal, so the fit averages the force constants over their domains, and misses the harmonic forces by 0.9%. Heat that the spins carry is left out, and so is their scattering of phonons. That scattering would lower the lattice's part, above all where the spins are disordered. In our test at 300 K, MnF₂, MnO and MnTe, and NiO and Fe₂O₃ with a U, came out at 0.7 to 1.4 times their measured conductivities, but Cr₂O₃ at 3.4 times.", "The conductivity would be 20% higher without four-phonon scattering, and unchanged in the relaxation-time approximation.", "Our own correction for the longest sound waves, which phono3py's mesh samples poorly, gives 10% of the conductivity.", "The grains' walls are taken to scatter every phonon. The conductivity in grains includes 0.09 W/(m K) of tunnelling, which was calculated again with the walls' scattering added to the modes' widths.", "Tunnelling isn't calculated again for the mean values without four-phonon scattering and with one isotope of each element, but is held at 0.09 W/(m K).", "By the fitted force constants, the lowest optical mode at Γ is 116 cm⁻¹, with 54% of its kinetic energy on Pt and 38% on Sb; and the lowest mode of the waves that double the cell, at L, is 61 cm⁻¹, moving the atoms mostly across the wavevector, with 72% of its kinetic energy on Pt and 23% on Gd. A mode can be low because its atoms are heavy, so these shares needn't show which atom is held most loosely.", "A separate calculation of its harmonic spectrum, by frozen waves, found no imaginary mode at its own wavevectors.", "The remaining notes are on the crystal's structure and ground state.", "Learned potentials relaxed some other structures of this formula and put them higher, and DFT didn't calculate them, so one may still be lower.", "Without spin–orbit coupling, a narrow gap in r²SCAN of a compound of Sb, Te, Hg or Tl can be too wide as well as too narrow."]}, "run_times": {"this_property": ["Drawing of randomly displaced supercells: 1 s on 4 vCPUs (AMD EPYC).", "r²SCAN single point, 82 runs (spin-polarised): from 20 s (18 atoms, 3×3×3 k-mesh) to 2.2 min (30 atoms, 80 k-points) on 16 vCPUs (AMD EPYC), summing to 68 min.", "PBEsol single point, 2 runs (6 atoms, spin-polarised): 6 s (64 k-points) and 13 s (256 k-points) on 4 vCPUs (AMD EPYC).", "PBEsol relaxation (6 atoms, 256 k-points, spin-polarised, 5 steps): 15 s on 4 vCPUs (AMD EPYC).", "PBEsol single point with band energies, 3 runs (6 atoms, 256 k-points, spin-polarised): from 10 s (bands at 3 k-points) to 25 s (bands at 98 k-points) on 4 vCPUs (AMD EPYC), summing to 46 s.", "phono3py and FourPhonon, phonon Boltzmann transport with three-phonon scattering and randomly sampled four-phonon processes, after a fit of force constants to given forces (3 atoms, 4,913 three-phonon q-points): 3.0 min on 16 vCPUs (AMD EPYC).", "Together these used 19 vCPU-hours."]}}